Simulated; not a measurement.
{"formula": "BaCrOsO6", "space_group": "P312", "property": "magnetic ground state among collinear orders", "method": {"name": "r²SCAN", "program": "dft", "known_error": "On insulators without a U in our tests, it told rightly whether a magnet has a net moment or is an antiferromagnet in 124 of 135, missed measured ordered moments by 0.4 μB on average, and gave an order to 9 of 22 that really have none. Its competing phases and elements may have used any of our builds. Put on one zero, their energies agreed within 0.13 meV per atom in nine of ten, but about one magnetic run in fifty ended in another state."}, "notes": ["The moments are spins alone, and a site's is that within a sphere whose radius is about 0.4 of its atom's shortest bond. That holds only a third to three quarters of a 4d or 5d ion's spin.", "The values with spin–orbit coupling rest on a further run, with no atom moved and the spins started along c. All the others leave it out.", "With spin–orbit coupling a gap in r²SCAN is usually too narrow, so it needn't be nearer the real one than the gap without.", "The magnetic orders were compared without spin–orbit coupling, which is strong on Os, and can change which is lowest."], "caution": "Some of these results are doubtful; see the notes after them.", "values": {"magnetic_order": "antiferromagnetic", "kind_of_order_is_decided_in_this_method": true, "net_moment_μB_per_formula_unit": 0.0, "site_moments_μB": {"Cr": [2.04, -2.04], "Os": [0.75, -0.75], "O": [0.04, -0.04]}, "with_spin_orbit": {"sizes_of_spin_moments_μB": {"Cr": 2.04, "Os": 0.72}}, "without_it_on_the_same_k_points": {"sizes_of_spin_moments_μB": {"Cr": 2.04, "Os": 0.75}}, "list_of_orders": [{"order": "the ground state's order (spins opposed in none of the Cr–Os pairs at 2.98 Å and all of the Cr–Cr pairs at 5.65 Å)", "energy_meV_per_magnetic_atom": -1.5}, {"order": "parallel spins", "energy_meV_per_magnetic_atom": 0}, {"order": "spins opposed in 1/3 of the Cr–Os pairs at 2.98 Å and all of the Cr–Cr pairs at 5.65 Å (0.6 μB on Os)", "energy_meV_per_magnetic_atom": 6.8}, {"order": "spins opposed in all of the Cr–Os pairs at 2.98 Å and all of the Cr–Cr pairs at 5.65 Å (0.2 μB on Os)", "energy_meV_per_magnetic_atom": 72}]}, "structure": {"cell": {"a": 5.161, "c": 5.648}, "sites": [["Ba", "1a", 0, 0, 0], ["Cr", "1d", "1/3", "2/3", 0.5], ["Os", "1f", "2/3", "1/3", 0.5], ["O", "6l", 0.3999, 0.0042, 0.6909]], "relaxed_in": "r²SCAN", "starting_structure": "a calculated one from the Alexandria database"}, "ground_state": {"method": "r²SCAN", "program": "dft", "energy_above_hull_meV_per_atom": 76}, "notes_on_the_results": {"notes": ["By their coarse meshes of k-points, the list's energies can be several meV off.", "Spins are parallel out to 5.16 Å, and opposed in all of the Cr–Cr pairs at 5.65 Å and in all of the Os–Os pairs at 5.65 Å. The spins form alternating (001) layers, 5.6 Å apart.", "This is the lowest state found from 15 collinear starts. The list's distances and energies, per Cr or Os atom, are from rougher runs with fewer k-points, on the structure relaxed from parallel spins. With the full k-points, and relaxed only where that promised a gain, this state lies 1.5 meV per Cr or Os atom below parallel spins. Relaxing this order promised next to no gain, so its structure is the one to which the parallel start relaxed. The list leaves out further states, from +8.6 up.", "Without a U, the gap in r²SCAN of a compound with moments on an open d shell can be several times too narrow."]}}